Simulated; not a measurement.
{"formula": "Ba3MgTa2O9", "space_group": "P-3m1", "property": "Bader charges", "method": {"name": "r²SCAN, with Bader's analysis of the density", "program": "our DFT code", "known_error": "In our tests on over 100 crystals, our DFT code's and VASP's mean charges of an element differed by 0.01 e in the median, and by about 0.3 e at most, in perchlorates, where our DFT code's match a calculation with all the electrons."}, "notes": ["A Bader charge is not an oxidation state: in a salt it's usually smaller, and in an alloy it also counts how the atoms share the space.", "Our own script averages the atoms' charges, and gives any maximum of the density on a bond between two like atoms of a non-metal or metalloid to those atoms.", "The values leave out spin–orbit coupling.", "The remaining notes are on the crystal's structure and ground state.", "In a wide-gap oxide of Ti, V, Nb, Ta, Mo or W, the gap in r²SCAN is typically 0 to 15% below the measured edge of absorption, by our tests."], "structure": {"cell": {"a": 5.781, "c": 7.102}, "sites": [["Ba", "1a", 0, 0, 0], ["Ba", "2d", "1/3", "2/3", 0.3363], ["Mg", "1b", 0, 0, 0.5], ["Ta", "2d", "1/3", "2/3", 0.823], ["O", "3e", 0.5, 0, 0], ["O", "6i", 0.1719, 0.8281, 0.6752]], "relaxed_in": "r²SCAN", "starting_structure": "a measured one from the Crystallography Open Database"}, "values": {"mean_charges_e": {"Ba": 1.59, "Mg": 1.77, "Ta": 2.95, "O": -1.38}, "mean_basin_volumes_Å3": {"Ba": 21.3, "Mg": 4.7, "Ta": 9.0, "O": 13.2}}, "ground_state": {"method": "r²SCAN", "program": "our DFT code", "energy_above_hull_meV_per_atom": 0, "magnetic_order": "none"}, "run_times": {"this_property": ["Our DFT code, r²SCAN single point with Bader charges (15 atoms, 243 k-points): 10 s on 4 vCPUs (AMD EPYC)."]}}